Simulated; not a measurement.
{"formula": "Rb3Ti3O(PO4)3(P2O7)", "space_group": "Pca2_1", "property": "relaxed structure and ground state", "method": {"name": "revPBE", "program": "dft", "in_general": "The crystal is relaxed with density functional theory in a plane-wave PAW code, using revPBE, a GGA functional, with spin. DFT starts from a learned potential's guess (PET-MAD or PET-OMat) where that lies near the starting structure, and from the starting structure too where the guess goes far. A few collinear magnetic orders are tried wherever a moment survives, and the relaxation keeps the starting symmetry unless such an order lowers it. All this is at 0 K, for perfectly ordered crystals, without zero-point energy, spin–orbit coupling, a Hubbard U or long-range dispersion forces."}, "structure": {"cell": {"a": 18.853, "b": 6.416, "c": 15.211}, "sites": [["Rb", "4a", 0.1495, 0.1383, 0], ["Rb", "4a", 0.1509, 0.1391, 0.5557], ["Rb", "4a", 0.1743, 0.1666, 0.2783], ["Ti", "4a", 0.0466, 0.7441, 0.1581], ["Ti", "4a", 0.0493, 0.7443, 0.3933], ["Ti", "4a", 0.1457, 0.7512, 0.7794], ["P", "4a", -0.0024, 0.2466, 0.425], ["P", "4a", 0.0071, 0.7536, 0.6266], ["P", "4a", 0.1, 0.2541, 0.7781], ["P", "4a", 0.2243, 0.6476, 0.1258], ["P", "4a", 0.2258, 0.6484, 0.4342], ["O", "4a", 0.0215, 0.7563, 0.023], ["O", "4a", 0.0264, 0.7564, 0.5284], ["O", "4a", 0.0389, 0.4414, 0.1498], ["O", "4a", 0.0414, 0.0568, 0.1506], ["O", "4a", 0.0435, 0.4416, 0.4016], ["O", "4a", 0.0459, 0.0569, 0.4008], ["O", "4a", 0.0539, 0.2518, 0.8625], ["O", "4a", 0.056, 0.2519, 0.6921], ["O", "4a", 0.0712, 0.7587, 0.8679], ["O", "4a", 0.0687, 0.7478, 0.275], ["O", "4a", 0.0766, 0.759, 0.6828], ["O", "4a", 0.1496, 0.7517, 0.1277], ["O", "4a", 0.1478, 0.4521, 0.7789], ["O", "4a", 0.1514, 0.0646, 0.779], ["O", "4a", 0.1525, 0.7536, 0.4183], ["O", "4a", 0.2183, 0.7604, 0.8761], ["O", "4a", 0.2243, 0.4132, 0.1276], ["O", "4a", 0.2263, 0.4142, 0.4315], ["O", "4a", 0.2434, 0.7388, 0.533], ["O", "4a", 0.2276, 0.7584, 0.6942]], "relaxed_in": "revPBE", "starting_structure": "a measured one from the Crystallography Open Database", "before_relaxation": {"space_group": "Pca2_1", "cell": {"a": 18.281, "b": 6.293, "c": 14.773}, "sites": [["Rb", "4a", 0.1493, 0.1345, 0], ["Rb", "4a", 0.1544, 0.1315, 0.5541], ["Rb", "4a", 0.1751, 0.1556, 0.2783], ["Ti", "4a", 0.0444, 0.7429, 0.1531], ["Ti", "4a", 0.051, 0.7427, 0.3904], ["Ti", "4a", 0.1474, 0.7527, 0.7808], ["P", "4a", 0.0018, 0.246, 0.4208], ["P", "4a", 0.0098, 0.7555, 0.6241], ["P", "4a", 0.1029, 0.2556, 0.7772], ["P", "4a", 0.2228, 0.645, 0.1281], ["P", "4a", 0.2265, 0.6449, 0.4366], ["O", "4a", 0.0163, 0.7577, 0.0199], ["O", "4a", 0.0284, 0.7577, 0.5237], ["O", "4a", 0.0357, 0.4382, 0.1477], ["O", "4a", 0.0393, 0.0532, 0.1478], ["O", "4a", 0.0494, 0.4421, 0.396], ["O", "4a", 0.0506, 0.0568, 0.396], ["O", "4a", 0.054, 0.2557, 0.8624], ["O", "4a", 0.0594, 0.2524, 0.6902], ["O", "4a", 0.0672, 0.7606, 0.862], ["O", "4a", 0.071, 0.748, 0.269], ["O", "4a", 0.0819, 0.7624, 0.6776], ["O", "4a", 0.1481, 0.7482, 0.1167], ["O", "4a", 0.1518, 0.4552, 0.78], ["O", "4a", 0.1548, 0.0643, 0.7798], ["O", "4a", 0.1546, 0.7575, 0.4126], ["O", "4a", 0.2128, 0.7625, 0.887], ["O", "4a", 0.2221, 0.4075, 0.1323], ["O", "4a", 0.2277, 0.4116, 0.4312], ["O", "4a", 0.2347, 0.7253, 0.5399], ["O", "4a", 0.2357, 0.7586, 0.7039]]}}, "values": {"volume_Å3_per_atom": 14.84, "density_g_per_cm3": 3.16, "formation_energy_eV_per_atom": -2.381, "band_gap_eV": 2.54, "least_direct_gap_eV": 2.57, "magnetic_order": "none"}, "measured": ["The calculation began from the structure of COD 2010096 (Duhlev, Acta Crystallographica Section C, 1994, doi:10.1107/S010827019400079X)."], "notes_on_the_results": {"notes": ["Relaxed Rb₃Ti₃O(PO₄)₃(P₂O₇): space group Pca2_1, 124 atoms in the primitive cell, 14.84 Å³ per atom, 3.16 g/cm³", "Neighbours: Rb1 and Rb2 have 11 O at 2.83 to 3.53 Å [1 more O at 3.65 to 3.66 Å]. Rb3 has 12 O at 2.94 to 3.67 Å [1 more O at 3.82 Å]. Ti1, Ti2 and Ti3 have 6 O at 1.83 to 2.11 Å [TiO₆ octahedron, uneven bonds, angles 84 to 95°]. P1, P2, P3, P4 and P5 have 4 O at 1.50 to 1.65 Å. O1, O2, O3, O5 and O20 have 1 P at 1.53 to 1.56 Å, 1 Ti at 1.95 to 2.11 Å (P–O–Ti 148 to 177°) and 2 Rb at 3.36 to 3.67 Å. O4, O6 and O15 have 1 P at 1.56 to 1.57 Å, 1 Ti at 1.98 to 2.01 Å (P–O–Ti 144 to 153°) and 2 Rb at 3.11 to 3.42 Å. O7 and O8 have 1 P at 1.55 Å, 1 Ti at 2.00 Å (P–O–Ti 137 to 138°) and 1 Rb at 2.83 to 2.85 Å. O9, O11 and O16 have 1 P at 1.55 to 1.56 Å, 1 Ti at 1.95 to 2.01 Å (P–O–Ti 150 to 170°) and 1 Rb at 3.33 to 3.49 Å. O10 has 2 Ti at 1.83 and 1.84 Å (155° apart) and 1 Rb at 3.34 Å. O12 has 1 P at 1.56 Å, 1 Ti at 2.00 Å (P–O–Ti 151°) and 2 Rb at 3.15 and 3.54 Å. O13 has 1 P at 1.56 Å and 1 Ti at 1.92 Å (P–O–Ti 143°). O14 has 1 P at 1.55 Å, 1 Ti at 2.01 Å (P–O–Ti 138°) and 3 Rb (1 at 3.35, 1 at 3.39 and 1 at 3.43 Å). O17 and O18 have 1 P at 1.50 Å and 3 Rb at 2.94 to 3.13 Å. O19 has 2 P at 1.64 and 1.65 Å (137° apart) and 2 Rb at 3.12 and 3.30 Å. The shortest Rb–P distance is 3.58 Å, Ti–Ti 3.58 Å, Rb–Rb 3.86 Å and Rb–Ti 3.99 Å.", "Formation energy: −2.381 eV per atom, from bcc Rb (space group Im-3m), hcp Ti (space group P6_3/mmc), black P (space group Cmce; measured enthalpies usually start from red P or else from white P, which lies higher) and O₂ molecules.", "Magnetism: no moments survive from a start with parallel spins.", "Band gap (revPBE): 2.54 eV, indirect, from Γ to a point near k = (0, 0.3, 0). At their nearest, the two edges' k-points lie 0.29 Å⁻¹ apart. The least direct gap is 2.57 eV, at Γ. Here k is in the reciprocal axes of the conventional cell."]}, "run_times": {"this_calculation": ["The learned potential PET-MAD, first guess at the structure, which DFT may not use (124 atoms): 45 s on 4 vCPUs (AMD EPYC).", "revPBE single point, 2 runs (124 atoms): 56 s (6 k-points, spin-polarised) and 87 s (30 k-points) on 16 vCPUs (AMD EPYC).", "revPBE relaxation (124 atoms, 6 k-points, 10 steps): 1.7 min on 16 vCPUs (AMD EPYC).", "revPBE single point with band energies, 3 runs (124 atoms, 6 k-points): from 85 s (bands at 15 k-points) to 3.4 min (bands at 25 k-points) on 16 vCPUs, summing to 6.5 min.", "Together these used 2.9 vCPU-hours."]}}